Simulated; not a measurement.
{"formula": "NH4BPO4F", "space_group": "P2_13", "property": "surface energy and band edges", "of": {"face": "(1 1 0)", "termination": "H, with H at 0.53 Å, half a plane of N2O2 at 0.79 Å, 3 H at 1.35 Å and NH2BPO2F at 2.09 Å beneath it as cut"}, "method": {"name": "r²SCAN on a slab, with HSE06 for the band edges that are marked so", "program": "dft", "known_error": "In our tests on ten faces, ionisation energies were on average 0.4 eV off in HSE06 and 0.8 in r²SCAN, and up to 1.1 and 1.7 too low (MgO), and seven faces' affinities 0.3 and 0.4 eV off on average, and up to 0.9 and 1.2; the surface energy is untested."}, "notes": ["The cut parts groups that share a corner in the crystal, and leaves the bridging O on only one of them. Such a face may bond again in a way that wasn't found, and lie much lower.", "The band edges are the crystal's own, and leave out the face's states in the gap.", "The cut isn't flat, but goes round some atoms.", "The slab is bare and stoichiometric. A learned potential (PET-OMat) chose its cut and starting positions, from which r²SCAN relaxed it, with its middle held. A reconstruction may have been missed.", "The remaining notes are on the crystal's structure and ground state.", "The gap in r²SCAN is typically 20 to 30% too narrow, by our tests."], "caution": "Some of these results are doubtful; see the notes after them.", "values": {"surface_energy_J_per_m2": 0.54, "ionisation_energy_eV": 7.91, "electron_affinity_eV": 1.3, "ionisation_energy_hse06_eV": 8.8, "electron_affinity_hse06_eV": 0.98, "gap_at_face_eV": 5.55, "filled_surface_states_above_valence_top_eV": 1.07, "tensile_surface_stress_averaged_over_directions_N_per_m": -0.1, "outer_atoms_move_out_from_slab_middle_A": {"H": 0.12}}, "structure": {"cell": {"a": 7.619}, "sites": [["N", "4a", 0.1187, 0.1187, 0.1187], ["H", "4a", 0.1959, 0.1959, 0.1959], ["H", "12b", -0.0104, 0.151, 0.1424], ["B", "4a", 0.3828, 0.3828, 0.3828], ["P", "4a", 0.8524, 0.8524, 0.8524], ["O", "4a", 0.7391, 0.7391, 0.7391], ["O", "12b", 0.0475, 0.7949, 0.8643], ["F", "4a", 0.4888, 0.4888, 0.4888]], "relaxed_in": "r²SCAN", "starting_structure": "a measured one from the Crystallography Open Database", "slab": {"atoms": 144, "thickness_A": 16.2, "surface_cell": {"a": 7.62, "b": 10.77, "gamma": 90.0}}}, "ground_state": {"method": "r²SCAN", "program": "dft", "energy_above_hull_meV_per_atom": 0, "magnetic_order": "none"}, "notes_on_the_results": {"notes": ["Relaxing forms new H–O bonds of 1.06 Å.", "The gap is wider than any in our tests, so the band edges may be off by more than in those.", "The cut breaks 2.4 B–O (1.46 Å) bonds per nm², besides 4.9 H···O (2.07 Å) hydrogen bonds, for the two new faces together.", "Another cut of this face gives 0.48 J/m²."]}, "run_times": {"this_property": ["The learned potential PET-OMat, first guess at the structure, which DFT may not use (48 atoms): 14 s on 4 vCPUs (AMD EPYC).", "The learned potential PET-OMat, screening and relaxations of candidate slabs, 4 runs: from 6.9 min (at most 128 atoms, 1 face) to 18 min (at most 200 atoms, 4 faces) on 16 vCPUs, summing to 40 min.", "r²SCAN relaxation in a fixed cell, 7 runs (cell with vacuum): from 32 s (96 atoms, 6 k-points, 9 steps) to 1.8 min (144 atoms, 6 k-points, 20 steps) on 16 vCPUs (AMD EPYC), summing to 8.0 min.", "r²SCAN single point, 10 runs (cell with vacuum): from 14 s (96 atoms, 9 k-points) to 75 s (240 atoms, 6 k-points) on 16 vCPUs, summing to 5.5 min.", "r²SCAN single point, 3 runs (48 atoms): from 22 s (36 k-points) to 34 s (48 k-points) on 4 vCPUs (AMD EPYC), summing to 79 s.", "r²SCAN single point with band energies, 3 runs (6 k-points, bands at 14 k-points, cell with vacuum): from 74 s (144 atoms) to 3.8 min (240 atoms) on 16 vCPUs, summing to 7.2 min.", "r²SCAN single point with band energies (48 atoms, 3×3×3 k-mesh, bands at 1 k-point): 13 s on 4 vCPUs (AMD EPYC).", "HSE06 single point with band energies (48 atoms, 3×3×3 k-mesh, bands at 2 k-points): 24 s on 16 vCPUs (AMD EPYC).", "HSE06 single point, 3 runs (cell with vacuum): from 85 s (144 atoms, 2 k-points) to 93 s (96 atoms, 4 k-points) on 16 vCPUs (AMD EPYC), summing to 4.4 min.", "Together these used 18 vCPU-hours.", "These runs were for 4 cuts of its faces together."]}}